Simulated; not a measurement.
{"formula": "BaSrMgWO6", "space_group": "F-43m", "property": "Seebeck coefficient against doping and temperature", "of": {"carriers": "holes"}, "method": {"name": "Boltzmann equation at a constant relaxation time, on r²SCAN's bands with spin–orbit coupling", "program": "The DFT code and BoltzTraP2 26.3.1", "known_error": "In our only tests with gaps over 1 eV in r²SCAN, on three oxides and TiCoSb, whose gaps reach 2.2 eV, it fell short of all 14 measured coefficients, typically by a third."}, "notes": ["BoltzTraP2 interpolated the bands from 59 k-points that symmetry leaves distinct, and misses further points near the edges by about 1 meV.", "Each mass is that of one parabolic band with as many holes and the same conductivity or Seebeck coefficient.", "While one sign of carrier conducts, the coefficient depends on how the relaxation time changes with energy, and not on its length. The second set of values has scattering in proportion to the density of states, which in doped crystals missed measurements by more, nearly always falling short, and sometimes had the wrong sign.", "Doping only moves the Fermi level in the static crystal's bands, which is crude at 10²¹ per cm³. Phonon drag and polarons are left out, and whether the crystal can be so doped or so heated isn't calculated.", "The remaining notes are on the crystal's structure and ground state.", "In a wide-gap oxide of Ti, V, Nb, Ta, Mo or W, the gap in r²SCAN is typically 0 to 15% below the measured edge of absorption, by our tests."], "caution": "Some of these results are doubtful; see the notes after them.", "structure": {"cell": {"a": 8.017}, "sites": [["Ba", "4a", 0, 0, 0], ["Sr", "4b", 0.5, 0.5, 0.5], ["Mg", "4c", 0.25, 0.25, 0.25], ["W", "4d", 0.75, 0.75, 0.75], ["O", "24g", 0.5101, 0.25, 0.25]], "relaxed_in": "r²SCAN", "starting_structure": "a calculated one from the Materials Project"}, "values": {"net_doping_per_cm3": [1e+18, 1e+19, 1e+20, 1e+21], "seebeck_coefficient_microvolt_per_K": {"300 K": [740, 542, 346, 163], "600 K": [818, 620, 422, 226], "900 K": [851, 653, 455, 256]}, "seebeck_coefficient_with_scattering_by_density_of_states_microvolt_per_K": {"300 K": [671, 473, 281, 128], "600 K": [783, 584, 388, 201], "900 K": [826, 628, 430, 235]}, "conductivity_over_relaxation_time_1e18_per_ohm_m_s": {"300 K": [0.013, 0.13, 1.3, 13], "600 K": [0.012, 0.12, 1.2, 12], "900 K": [0.011, 0.11, 1.1, 11]}, "fermi_level_below_the_valence_band_top_eV": {"300 K": [-0.15, -0.09, -0.03, 0.05], "600 K": [-0.36, -0.24, -0.12, 0.01], "900 K": [-0.59, -0.41, -0.23, -0.04]}, "conductivity_mass_in_electron_masses": {"300 K": [2.2, 2.2, 2.2, 2.2], "600 K": [2.3, 2.3, 2.3, 2.3], "900 K": [2.5, 2.5, 2.5, 2.5]}, "seebeck_mass_in_electron_masses": {"300 K": [6.8, 6.8, 6.8, 6.9], "600 K": [6.2, 6.2, 6.2, 6.0], "900 K": [5.3, 5.3, 5.3, 5.1]}, "highest_power_factor_over_relaxation_time_1e10_W_per_m_K2_s": {"300 K": 34, "600 K": 62, "900 K": 74}, "doping_at_that_power_factor_per_cm3": {"300 K": 1e+21, "600 K": 1e+21, "900 K": 1e+21}, "seebeck_coefficient_at_that_power_factor_microvolt_per_K": {"300 K": 163, "600 K": 226, "900 K": 256}, "gap_of_these_bands_eV": 3.29}, "ground_state": {"method": "r²SCAN", "program": "dft", "energy_above_hull_meV_per_atom": 11, "magnetic_order": "none"}, "notes_on_the_results": {"notes": ["The bands have a gap of 3.29 eV, against a gap of 3.32 eV without spin–orbit coupling.", "Within 0.3 eV of their top, the valence bands have maxima at Γ (one valley, shared by 2 bands) and at Γ (one valley, 0.02 eV lower).", "The highest power factor is sought among the dopings of 10¹⁷ to 10²¹ per cm³ that give the coefficient the carriers' own sign, and leave the Fermi level within 0.5 eV of the gap. At 300, 600 and 900 K it is still rising at one of those limits."]}, "run_times": {"this_property": ["r²SCAN+SOC single point with band energies (10 atoms, 4×4×4 k-mesh, bands at 20 k-points): 28 s on 4 vCPUs (Intel Xeon).", "r²SCAN+SOC single point with band energies (10 atoms, 4×4×4 k-mesh, bands at 63 k-points): 24 s on 16 vCPUs (Intel Xeon).", "BoltzTraP2, band interpolation and Boltzmann transport (10 atoms, 24 bands, 59 irreducible k-points): 12 s on 4 vCPUs (AMD EPYC).", "BoltzTraP2, band interpolation and search for valleys (10 atoms, 24 bands, 59 irreducible k-points): 4 s on 4 vCPUs (AMD EPYC).", "Together these used 9.3 vCPU-minutes."]}}